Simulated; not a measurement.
{"formula": "CaYGaO4", "space_group": "Pnma", "property": "dielectric response", "method": {"name": "r²SCAN perturbation theory, at 0 K", "program": "dft", "known_error": "In our tests against measurements, in r²SCAN, electronic permittivities of main-group and closed-shell compounds were typically 4% too high (65 crystals), and static ones under 20 were 4% off (85, mostly measured at room temperature)."}, "notes": ["The indices and the reflectance, at normal incidence, hold well below the gap and above the vibrations, and the polarisability is by Clausius and Mossotti's relation. A single permittivity is a mean over directions, and the single index and the reflectance follow from the mean electronic permittivity. The principal indices are listed lowest first, and the birefringence is their spread.", "Tensors have x along a and y in the plane of a and b, and a Born tensor is that of the atom at its site's listed position, with a row for each direction of the field. An element's sites are numbered in the structure's order.", "The listed frequencies are harmonic, at Γ and transverse, with each degenerate set given once. Stability away from Γ wasn't calculated.", "The remaining notes are on the crystal's structure and ground state.", "The gap in r²SCAN is typically 20 to 30% too narrow, by our tests."], "values": {"static_permittivity": 10.6, "electronic_permittivity": 3.42, "ionic_permittivity": 7.18, "refractive_index": 1.85, "principal_refractive_indices": [1.846, 1.849, 1.85], "birefringence": 0.003, "reflectance_below_the_gap": 0.089, "electronic_polarisability_Å3_per_formula_unit": 10.5, "static_permittivity_tensor": [[10.9, 0, 0], [0, 11.4, 0], [0, 0, 9.5]], "electronic_permittivity_tensor": [[3.41, 0, 0], [0, 3.42, 0], [0, 0, 3.42]], "born_charges_e": [{"site": "Ca", "mean": 2.35, "tensor": [[2.21, -0.35, 0], [-0.32, 2.34, -0.21], [-0.01, -0.15, 2.5]]}, {"site": "Y", "mean": 3.79, "tensor": [[4.07, 0, -0.06], [0, 3.89, 0], [-0.07, 0, 3.4]]}, {"site": "Ga", "mean": 2.62, "tensor": [[2.54, 0, -0.05], [0, 2.52, 0], [0, 0, 2.79]]}, {"site": "O1", "mean": -2.2, "tensor": [[-2.83, 0, 0.25], [0, -1.75, 0], [0.29, 0, -2.02]]}, {"site": "O2", "mean": -2.15, "tensor": [[-2.12, 0, 0.15], [0, -1.74, 0], [0.19, 0, -2.59]]}, {"site": "O3", "mean": -2.2, "tensor": [[-1.93, 0.23, 0.11], [0.2, -2.63, 0.36], [0.1, 0.37, -2.04]]}], "infrared_active_frequencies_cm-1": [114, 124, 153, 161, 166, 169, 191, 196, 199, 201, 244, 270, 273, 291, 304, 316, 321, 328, 341, 349, 356, 372, 373, 384, 402, 406, 418, 462, 528, 599, 621, 644, 674, 676, 677], "permittivity_that_each_adds": [0.01, 0.11, 0.08, 0.0, 0.05, 0.53, 0.12, 0.41, 0.02, 0.0, 0.05, 0.31, 0.08, 0.71, 0.15, 0.01, 1.07, 1.4, 0.1, 0.09, 0.1, 0.18, 0.11, 0.59, 0.14, 0.0, 0.1, 0.09, 0.26, 0.16, 0.01, 0.0, 0.13, 0.0, 0.0], "other_optical_frequencies_cm-1": [82, 87, 107, 123, 123, 135, 143, 153, 167, 187, 209, 210, 213, 214, 218, 236, 241, 260, 271, 286, 313, 314, 326, 328, 340, 362, 363, 368, 376, 377, 387, 406, 438, 446, 446, 471, 507, 529, 531, 532, 548, 550, 645, 675, 683, 692], "highest_polar_longitudinal_frequency_cm-1": 740}, "structure": {"cell": {"a": 11.355, "b": 6.56, "c": 5.284}, "sites": [["Ca", "4a", 0, 0, 0], ["Y", "4c", 0.2221, 0.25, 0.497], ["Ga", "4c", 0.4032, 0.25, 0.941], ["O", "4c", 0.0525, 0.25, 0.7068], ["O", "4c", 0.3994, 0.25, 0.2826], ["O", "8d", 0.1699, 0.5323, 0.2713]], "relaxed_in": "r²SCAN", "starting_structure": "a calculated one from the Materials Cloud three-dimensional crystals database, as copied in the data set Massive Atomic Diversity"}, "ground_state": {"method": "r²SCAN", "program": "dft", "energy_above_hull_meV_per_atom": 0, "magnetic_order": "none"}, "notes_on_the_results": {"notes": ["Of the 7.18 that the ions add to the mean permittivity, 1.40 comes from the vibration at 328 cm⁻¹ (kinetic energy 74% O and 23% Ca), 1.07 from that at 321 cm⁻¹ (77% O and 15% Ca) and 0.71 from that at 291 cm⁻¹ (65% Ca, 17% O and 16% Ga). The lowest vibration that adds 0.1 or more is at 124 cm⁻¹ (70% Ca, 14% O and 11% Y), and adds 0.11. The polar vibrations' mean frequency, weighted by what each adds and taken over inverse squares, is 272 cm⁻¹.", "The lowest optical vibration's kinetic energy is 42% Ca, 22% Ga, 19% Y and 16% O, and the highest one's 89% O and 11% Ga.", "The structure's symmetry forbids piezoelectricity."]}, "run_times": {"this_property": ["r²SCAN DFPT Γ-point phonons, permittivity and Born charges with their ground state (28 atoms, 24 k-points, further k-points of its own for the field's response): 1.9 min on 16 vCPUs (AMD EPYC)."]}}